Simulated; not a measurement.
{"formula": "Ta4V2Au3C3", "space_group": "C2/c", "property": "Bader charges", "method": {"name": "r²SCAN, with Bader's analysis of the density", "program": "our DFT code", "known_error": "In our tests on over 100 crystals, our DFT code's and VASP's mean charges of an element differed by 0.01 e in the median, and by about 0.3 e at most, in perchlorates, where our DFT code's match a calculation with all the electrons."}, "notes": ["A Bader charge is not an oxidation state: in a salt it's usually smaller, and in an alloy it also counts how the atoms share the space.", "Our own script averages the atoms' charges, and gives any maximum of the density on a bond between two like atoms of a non-metal or metalloid to those atoms.", "Electrons between the atoms, as in an electride, count as an atom's unless the density has a maximum there.", "The values leave out spin–orbit coupling."], "values": {"mean_charges_e": {"Ta": 1.62, "V": 1.32, "Au": -1.04, "C": -2.0}, "mean_basin_volumes_Å3": {"Ta": 12.7, "V": 9.3, "Au": 21.7, "C": 11.0}}, "structure": {"cell": {"a": 9.256, "b": 5.346, "c": 13.903, "beta": 102.78}, "sites": [["Ta", "8f", 0.1128, 0.0825, 0.0891], ["Ta", "8f", 0.2202, 0.0835, 0.411], ["V", "8f", 0.0586, 0.4163, 0.9241], ["Au", "4e", 0, 0.8941, 0.25], ["Au", "8f", 0.1557, 0.4275, 0.2498], ["C", "4c", 0.25, 0.25, 0], ["C", "8f", 0.0824, 0.2528, 0.5]], "relaxed_in": "r²SCAN", "starting_structure": "a calculated one from the Open Quantum Materials Database"}, "ground_state": {"method": "r²SCAN", "program": "our DFT code", "energy_above_hull_meV_per_atom": 38, "magnetic_order": "none"}, "run_times": {"this_property": ["Our DFT code, r²SCAN single point with Bader charges (24 atoms, 300 k-points): 26 s on 16 vCPUs (AMD EPYC)."]}}